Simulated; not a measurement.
{"formula": "ZnSe", "space_group": "F-43m", "property": "point defect", "of": {"defect": "Se vacancy"}, "method": {"name": "DD-RSH-CAM supercell at one k-point, with the atoms relaxed from where r²SCAN left them after a search in PBEsol, and corrected for its size, with r²SCAN's changes of energy in a larger supercell of 128 atoms", "program": "VASP 6.6.1, with our DFT code for the band gap and the permittivities, and pydefect 0.10.1 for the correction", "known_error": "Seven anion vacancies' levels were 0.2 eV from measured ones on average; those tests had no larger supercell and no relaxation in the hybrid."}, "notes": ["VASP then relaxed the perfect cell and eight of the defect's structures in DD-RSH-CAM, on the same lattice. The perfect cell's atoms hardly moved. The valence-band top is the perfect cell's highest level, moved by r²SCAN's step from its k-point to the true top, and the gap of 3.1 eV is DD-RSH-CAM's by our DFT code. DD-RSH-CAM's share of exact exchange falls from 100% at short range to 16% at long range, which is the inverse of the crystal's electronic permittivity, and is half way between at 0.4 Å.", "Only the nearest neighbours are listed, so longer bonds may be left out.", "The remaining notes are on the crystal's structure and ground state.", "The gap in r²SCAN is typically 20 to 30% too narrow, by our tests."], "caution": "Some of these results are doubtful; see the notes after them.", "values": {"host_band_gap_eV": 3.06, "stable_charges": [2, 0, -1, -2], "transition_levels": [{"charges": "+2/0", "above_valence_band_eV": 1.78, "below_conduction_band_eV": 1.28}, {"charges": "0/-1", "above_valence_band_eV": 2.86, "below_conduction_band_eV": 0.2}, {"charges": "-1/-2", "above_valence_band_eV": 2.99, "below_conduction_band_eV": 0.06}]}, "structure": {"cell": {"a": 5.666}, "sites": [["Zn", "4a", 0, 0, 0], ["Se", "4c", 0.25, 0.25, 0.25]], "relaxed_in": "r²SCAN", "starting_structure": "a measured one from the Crystallography Open Database"}, "ground_state": {"method": "r²SCAN", "program": "our DFT code", "energy_above_hull_meV_per_atom": 0, "magnetic_order": "none"}, "notes_on_the_results": {"notes": ["Charges from +2 to −4 were calculated, in a supercell of 54 atoms whose images lie 12.0 Å apart. There, at one mean-value k-point, away from Γ, VASP relaxed 23 defect structures with PBEsol, and then, with r²SCAN, the best at each charge that the defect held. A relaxation stops, often at its first step in the second functional, once it is predicted to gain under 4 meV more in the first or 8 meV in the second, and that gain is counted. One that runs out of steps may have up to 50 meV left. The size correction (after Kumagai and Oba) uses a static permittivity of 9.5.", "With r²SCAN, VASP also relaxed the states that are stable or nearly so in a larger supercell, of 128 atoms whose images lie 16.0 Å apart, and corrected them likewise. That changed their energies by −0.02 eV at +2, +0.08 eV at +1, +0.02 eV at 0, −0.07 eV at −1 and 0.00 eV at −2. DD-RSH-CAM wasn't run in that cell, and its energies at those charges are given the same changes.", "As the Fermi level rises through the gap, the defect's charge goes from +2 to 0, then −1, then −2. (+2/0) lies 1.78 eV above the valence-band top and 1.28 eV below the conduction-band bottom. It takes more than one electron at once (negative U), and there the charge +1 lies 0.41 eV higher. (0/−1) lies 2.86 eV above the valence-band top and 0.20 eV below the conduction-band bottom. (−1/−2) lies 2.99 eV above the valence-band top and 0.06 eV below the conduction-band bottom.", "Counting from the valence-band top, the study from r²SCAN's energies, in HSE06's gap of 2.4 eV, has (+2/0) at 1.36 eV; (0/−2) at 2.28 eV. That puts (+2/0) 1.06 eV and (0/−2) 0.13 eV below HSE06's conduction-band bottom.", "At a charge of +2, its 4 nearest Zn (at first 2.45 Å away) move about 0.55 Å outwards. At a charge of 0, its 4 nearest Zn (at first 2.45 Å away) move by up to 0.3 Å outwards and 0.7 Å inwards. At a charge of −1, with one unpaired electron and 51% of the atoms' spin on three Zn, its 4 nearest Zn (at first 2.45 Å away) move by 0.3 to 0.7 Å inwards. At a charge of −2, one Zn atom nearby moves 1.1 Å towards the site, and then has 1 Zn at 2.48 Å and 2 Se at 2.59 to 2.65 Å, while 2 other Zn atoms move 0.6 to 0.9 Å towards the site.", "The defect's own relaxation in DD-RSH-CAM gained 0.01 eV at +2, 0.01 eV at +1, 0.06 eV at 0, 0.02 eV at −1, 0.05 eV at −2, 0.05 eV at −3 and 0.06 eV at −4.", "The following capture's numbers are only for information, and aren't settled, since one of its two states isn't counted as stable. At a charge of +1 the defect can capture an electron from the conduction-band bottom, which frees 1.69 eV. The atoms then move, by 8.7 amu^½ Å in mass-weighted distance, and give 1.04 eV to phonons, so the emission peaks at 0.65 eV. Of that relaxation, 0.10 eV is the correction for the cell's size, mostly for the ions' polarisation beyond it. The motion and its forces are only those within the cell. By the forces that set off that motion, the phonons' mean energy is 13 meV, and so the Huang–Rhys factor is 82. That makes the band 0.27 eV wide at half its height in the cold, and 0.55 eV at 300 K. The two states' parabolas cross 0.10 eV up, which is the classical barrier to capture without light. Any error in DD-RSH-CAM's gap passes into these energies. This capture is at the level (+1/0), 1.37 eV above the valence-band top and 1.69 eV below the conduction-band bottom. That isn't among the levels above, since the state at a charge of +1 misses being stable by 0.41 eV where it comes nearest. In that state, with one unpaired electron and 38% of the atoms' spin on two Zn, its 4 nearest Zn (at first 2.45 Å away) move by up to 0.3 Å outwards.", "That near the conduction-band bottom, and at so high a charge, (−1/−2) may not lie in the gap at all, given the error of the correction for the cell's size.", "The charge −1 is stable by only 0.07 eV, which is within this method's error, so it may not be stable at all."]}, "run_times": {"this_property": ["Our DFT code, r²SCAN DFPT permittivity and Born charges with their ground state (2 atoms, 7×7×7 k-mesh, 10×10×10 k-mesh for the density and further k-points of its own for the field's response): 10 s on 4 vCPUs (Intel Xeon).", "Our DFT code, RPA@r²SCAN dielectric matrix at one q-point with its ground state (2 atoms, 2×2×2 k-mesh, 408 empty bands, 150 eV screening cutoff): 2 s on 4 vCPUs (AMD EPYC).", "Our DFT code, DD-RSH-CAM single point (2 atoms, 6×6×6 k-mesh): 6 s on 16 vCPUs (AMD EPYC).", "Our DFT code, r²SCAN single point (2 atoms, 6×6×6 k-mesh): 4 s on 4 vCPUs (Intel Xeon).", "Our DFT code, HSE06 single point (2 atoms, 6×6×6 k-mesh): 4 s on 16 vCPUs (Intel Xeon).", "Our DFT code, r²SCAN single point with band energies (2 atoms, 7×7×7 k-mesh, bands at 4 k-points): 4 s on 4 vCPUs (Intel Xeon).", "Our DFT code, r²SCAN DFPT Γ-point phonons, permittivity and Born charges with their ground state (2 atoms, 7×7×7 k-mesh, 10×10×10 k-mesh for the density and further k-points of its own for the field's response): 21 s on 4 vCPUs (Intel Xeon).", "pydefect, finite-size charge corrections, 41 runs: 1 to 3 s each on 4 vCPUs (AMD EPYC), summing to 81 s.", "Its runs, timed or not, include those on the perfect crystal, and the semilocal search for the defect's structures."]}}